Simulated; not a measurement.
{"formula": "Ta2Ir2SnSi", "space_group": "Pm", "property": "relaxed structure and formation energy", "method": {"name": "r²SCAN", "program": "dft", "known_error": "On alloys and other crystals with few anions or none in our tests, it missed measured formation enthalpies by 0.05 eV per atom and volumes by 1.5% on average. Its competing phases and elements may have used any of our builds. Put on one zero, their energies agreed within 0.13 meV per atom in nine of ten, but about one magnetic run in fifty ended in another state."}, "notes": ["A learned potential took the relaxation's first steps, and DFT finished it. No distortion of lower symmetry was looked for, except any that an order of spins or orbitals brings, so the crystal may be unstable against one.", "The values with spin–orbit coupling rest on a further run, with no atom moved. All the others leave it out.", "The hull is built from a list of measured and predicted phases of these elements, in the same method. Most of those were relaxed by a learned potential and then loosely by DFT, which in a few left the potential's cell as it was.", "In our tests the cohesive energies of 22 transition metals missed by 0.4 eV per atom on average, and a compound carries its elements' errors in proportion.", "A label such as Ta1 counts that element's sites, in the structure's order.", "The formation energy is relative to bcc Ta, fcc Ir, grey Sn and diamond Si.", "Our list of phases has no other structure of this formula, so none was compared.", "In an intermetallic compound, boride, carbide or silicide of a transition metal, the gap in r²SCAN can be too wide as well as too narrow."], "values": {"formation_energy_eV_per_atom": -0.703, "energy_above_hull_meV_per_atom": 47, "cohesive_energy_eV_per_atom": 7.05, "band_gap_eV": 1.04, "gap_is_direct": false, "least_direct_gap_eV": 1.26, "density_g_per_cm3": 13.34, "volume_Å3_per_atom": 18.54, "magnetic_order": "none", "formation_energy_with_spin_orbit_eV_per_atom": -0.709, "band_gap_with_spin_orbit_eV": 1.01, "least_direct_gap_with_spin_orbit_eV": 1.18, "dimensions_of_bonding": 3, "is_polar": true, "nearest_neighbours_Å": {"Ta–Ir": 2.51, "Ir–Si": 2.53, "Ir–Sn": 2.63}, "neighbours": {"Ta1": "4 Ir (1 at 2.53, 1 at 2.54 and 2 at 2.59 Å), 5 Si (1 at 2.97, 2 at 3.00 and 2 at 3.01 Å) and 1 Sn at 3.07 Å", "Ta2": "4 Ir (3 at 2.60 and 1 at 2.68 Å), 2 Si at 3.00 Å and 4 Sn (1 at 3.04, 1 at 3.06 and 2 at 3.09 Å)", "Ta3": "4 Ir (1 at 2.56, 2 at 2.63 and 1 at 2.72 Å), 3 Si (1 at 2.97 and 2 at 3.01 Å) and 3 Sn (2 at 3.06 and 1 at 3.12 Å)", "Ta4": "4 Ir (2 at 2.57, 1 at 2.58 and 1 at 2.64 Å), 2 Sn at 3.00 and 3.03 Å and 4 Si (2 at 3.02 and 2 at 3.03 Å)", "Ta5": "4 Ir (2 at 2.60, 1 at 2.61 and 1 at 2.83 Å), 3 Si (1 at 2.97 and 2 at 3.00 Å) and 3 Sn (1 at 3.04 and 2 at 3.07 Å)", "Ta6": "4 Ir (1 at 2.51, 2 at 2.62 and 1 at 2.73 Å), 4 Si (2 at 3.00, 1 at 3.01 and 1 at 3.02 Å) and 2 Sn at 3.03 Å", "Ta7": "4 Ir (1 at 2.64 and 3 at 2.65 Å), 1 Si at 3.00 Å and 5 Sn (4 at 3.04 and 1 at 3.13 Å)", "Ta8": "4 Ir (1 at 2.59 and 3 at 2.68 Å), 4 Sn (2 at 3.00 and 2 at 3.05 Å) and 2 Si at 3.03 and 3.07 Å", "Ir1, Ir2 and Ir6": "4 Ta at 2.51 to 2.64 Å, 3 Si at 2.55 to 2.62 Å and 1 Sn at 2.69 to 2.72 Å", "Ir3": "4 Sn (1 at 2.63 and 3 at 2.65 Å) and 4 Ta (2 at 2.65, 1 at 2.68 and 1 at 2.72 Å)", "Ir4, Ir7 and Ir8": "4 Ta at 2.56 to 2.73 Å, 2 Si at 2.54 to 2.57 Å and 2 Sn at 2.68 to 2.70 Å", "Ir5": "1 Si at 2.53 Å, 4 Ta (1 at 2.59, 2 at 2.60 and 1 at 2.83 Å) and 3 Sn (2 at 2.66 and 1 at 2.68 Å)", "Sn1, Sn2, Sn3 and Sn4": "4 Ir at 2.63 to 2.72 Å and 6 Ta at 3.00 to 3.13 Å", "Si1, Si2, Si3 and Si4": "4 Ir at 2.53 to 2.62 Å and 6 Ta at 2.97 to 3.07 Å"}, "lowest_mixture_of_other_formulas": [{"formula": "TaIrSi", "space_group": "Pnma", "share_of_atoms": 0.5, "formation_energy_eV_per_atom": -0.88, "structure_is_from": "the Materials Project"}, {"formula": "TaIrSn", "space_group": "F-43m", "share_of_atoms": 0.5, "formation_energy_eV_per_atom": -0.62, "structure_is_by_analogy": true}], "energy_above_that_mixture_meV_per_atom": 47}, "structure": {"cell": {"a": 10.49, "b": 4.279, "c": 10.511, "beta": 109.46}, "sites": [["Ta", "1a", 0, 0, 0], ["Ta", "1a", 0.2433, 0, 0.7532], ["Ta", "1a", 0.4924, 0, 0.487], ["Ta", "1a", 0.7507, 0, 0.247], ["Ta", "1b", 0.1212, 0.5, 0.3647], ["Ta", "1b", 0.3694, 0.5, 0.1214], ["Ta", "1b", 0.6266, 0.5, 0.8763], ["Ta", "1b", 0.8677, 0.5, 0.6211], ["Ir", "1a", 0.0007, 0, 0.2415], ["Ir", "1a", 0.2413, 0, 0.9996], ["Ir", "1a", 0.497, 0, 0.7476], ["Ir", "1a", 0.7364, 0, 0.4872], ["Ir", "1b", 0.1184, 0.5, 0.6333], ["Ir", "1b", 0.3683, 0.5, 0.3602], ["Ir", "1b", 0.6326, 0.5, 0.1302], ["Ir", "1b", 0.8799, 0.5, 0.8802], ["Sn", "1a", 0.4979, 0, -0.0001], ["Sn", "1a", 0.7474, 0, 0.746], ["Sn", "1a", 0.9965, 0, 0.4962], ["Sn", "1b", 0.3685, 0.5, 0.6189], ["Si", "1a", 0.2462, 0, 0.2441], ["Si", "1b", 0.1202, 0.5, 0.8749], ["Si", "1b", 0.6209, 0.5, 0.368], ["Si", "1b", 0.8747, 0.5, 0.1223]], "relaxed_in": "r²SCAN", "before_relaxation": {"source": "a calculated one from the Open Quantum Materials Database", "space_group": "Pm", "cell": {"a": 10.548, "b": 4.303, "c": 10.573, "beta": 109.47}, "sites": [["Ta", "1a", 0, 0, 0], ["Ta", "1a", 0.2434, 0, 0.7535], ["Ta", "1a", 0.4922, 0, 0.4867], ["Ta", "1a", 0.751, 0, 0.2472], ["Ta", "1b", 0.1211, 0.5, 0.3646], ["Ta", "1b", 0.3694, 0.5, 0.1212], ["Ta", "1b", 0.6269, 0.5, 0.8766], ["Ta", "1b", 0.8676, 0.5, 0.621], ["Ir", "1a", 0.0007, 0, 0.2413], ["Ir", "1a", 0.2412, 0, 0.9996], ["Ir", "1a", 0.4971, 0, 0.7477], ["Ir", "1a", 0.7362, 0, 0.487], ["Ir", "1b", 0.1186, 0.5, 0.6338], ["Ir", "1b", 0.3682, 0.5, 0.3599], ["Ir", "1b", 0.6329, 0.5, 0.1307], ["Ir", "1b", 0.8802, 0.5, 0.8805], ["Sn", "1a", 0.4981, 0, 0.0001], ["Sn", "1a", 0.7476, 0, 0.7459], ["Sn", "1a", 0.9967, 0, 0.4962], ["Sn", "1b", 0.3686, 0.5, 0.6187], ["Si", "1a", 0.2462, 0, 0.2439], ["Si", "1b", 0.1203, 0.5, 0.875], ["Si", "1b", 0.6207, 0.5, 0.368], ["Si", "1b", 0.8747, 0.5, 0.1224]]}}, "notes_on_the_results": {"notes": ["No moments survive from a start with parallel spins.", "The band gap is indirect, from the zone-boundary point k = (0.5, 0, −0.5) to the zone-boundary point k = (0, 0.5, 0). The least direct gap lies at Γ. Here k is in the reciprocal axes of the conventional cell."]}, "run_times": {"relaxation_and_ground_state": ["The learned potential PET-MAD, first guess at the structure, which DFT may not use (24 atoms): 12 s on 4 vCPUs (Intel Xeon).", "r²SCAN single point, 2 runs (24 atoms): 21 s (84 k-points) and 22 s (24 k-points, spin-polarised) on 16 vCPUs (AMD EPYC).", "r²SCAN single point (24 atoms, 16 k-points): 17 s on 4 vCPUs (Intel Xeon).", "r²SCAN relaxation (24 atoms, 24 k-points, 5 steps): 17 s on 16 vCPUs (AMD EPYC).", "r²SCAN single point with band energies, 2 runs (24 atoms, 24 k-points): 31 s (bands at 51 k-points) and 38 s (bands at 72 k-points) on 16 vCPUs (AMD EPYC).", "r²SCAN single point with band energies (24 atoms, 24 k-points, bands at 11 k-points): 33 s on 4 vCPUs (Intel Xeon).", "r²SCAN+SOC single point with band energies (24 atoms, 16 k-points, bands at 12 k-points): 36 s on 16 vCPUs (AMD EPYC).", "Together these used 48 vCPU-minutes."]}}